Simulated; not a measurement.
{"formula": "AlPO4", "space_group": "I-4", "property": "Seebeck coefficient against doping and temperature", "of": {"carriers": "holes"}, "method": {"name": "Boltzmann equation at a constant relaxation time, on r²SCAN's bands with spin–orbit coupling", "program": "The DFT code and BoltzTraP2 26.3.1", "known_error": "In our only tests with gaps over 1 eV in r²SCAN, on three oxides and TiCoSb, whose gaps reach 2.2 eV, it fell short of all 14 measured coefficients, typically by a third."}, "notes": ["BoltzTraP2 interpolated the bands from 109 k-points that symmetry leaves distinct, and misses further points near the edges by about 1 meV.", "Each mass is that of one parabolic band with as many holes and the same conductivity or Seebeck coefficient.", "The values without an axis are for grains of all orientations side by side.", "While one sign of carrier conducts, the coefficient depends on how the relaxation time changes with energy, and not on its length. The second set of values has scattering in proportion to the density of states, which in doped crystals missed measurements by more, nearly always falling short, and sometimes had the wrong sign.", "Doping only moves the Fermi level in the static crystal's bands, which is crude at 10²¹ per cm³. Phonon drag and polarons are left out, and whether the crystal can be so doped or so heated isn't calculated.", "The remaining notes are on the crystal's structure and ground state.", "A real form can lie above another if it is made at high pressure or temperature. DFT can also misrank two forms, as r²SCAN puts rutile above anatase, and hcp Co above bcc.", "The gap in r²SCAN is typically 20 to 30% too narrow, by our tests."], "caution": "Some of these results are doubtful; see the notes after them.", "structure": {"cell": {"a": 5.003, "c": 7.388}, "sites": [["Al", "2a", 0, 0, 0], ["P", "2c", 0, 0.5, 0.25], ["O", "8g", 0.0995, 0.2696, 0.1323]], "relaxed_in": "r²SCAN", "starting_structure": "a calculated one from the Materials Project"}, "values": {"net_doping_per_cm3": [1e+18, 1e+19, 1e+20, 1e+21], "seebeck_coefficient_microvolt_per_K": {"300 K": [770, 572, 375, 192], "600 K": [868, 670, 472, 277], "900 K": [904, 706, 507, 310]}, "seebeck_coefficient_with_scattering_by_density_of_states_microvolt_per_K": {"300 K": [687, 489, 293, 117], "600 K": [802, 604, 406, 216], "900 K": [866, 668, 470, 276]}, "seebeck_coefficient_by_axis_microvolt_per_K": {"a": {"300 K": [778, 580, 384, 201], "600 K": [878, 680, 482, 287], "900 K": [912, 714, 515, 317]}, "c": {"300 K": [756, 558, 361, 177], "600 K": [848, 650, 452, 257], "900 K": [886, 688, 489, 292]}}, "conductivity_over_relaxation_time_1e18_per_ohm_m_s": {"300 K": [0.0046, 0.046, 0.46, 4.2], "600 K": [0.0033, 0.033, 0.32, 3.1], "900 K": [0.0026, 0.026, 0.26, 2.5]}, "conductivity_over_relaxation_time_by_axis_1e18_per_ohm_m_s": {"a": {"300 K": [0.0042, 0.042, 0.42, 4.0], "600 K": [0.0032, 0.032, 0.32, 3.1], "900 K": [0.0027, 0.027, 0.27, 2.6]}, "c": {"300 K": [0.0053, 0.053, 0.52, 4.7], "600 K": [0.0033, 0.033, 0.32, 3.1], "900 K": [0.0024, 0.024, 0.24, 2.3]}}, "fermi_level_below_the_valence_band_top_eV": {"300 K": [-0.16, -0.1, -0.04, 0.03], "600 K": [-0.4, -0.28, -0.16, -0.04], "900 K": [-0.65, -0.48, -0.3, -0.11]}, "conductivity_mass_in_electron_masses": {"300 K": [6.1, 6.1, 6.2, 6.7], "600 K": [8.7, 8.7, 8.7, 9.1], "900 K": [11, 11, 11, 11]}, "seebeck_mass_in_electron_masses": {"300 K": [8.5, 8.5, 8.6, 9.0], "600 K": [9.1, 9.1, 9.1, 9.1], "900 K": [8.0, 8.0, 8.0, 7.9]}, "highest_power_factor_over_relaxation_time_1e10_W_per_m_K2_s": {"300 K": 16, "600 K": 24, "900 K": 24}, "doping_at_that_power_factor_per_cm3": {"300 K": 1e+21, "600 K": 1e+21, "900 K": 1e+21}, "seebeck_coefficient_at_that_power_factor_microvolt_per_K": {"300 K": 192, "600 K": 277, "900 K": 310}, "gap_of_these_bands_eV": 6.49}, "ground_state": {"method": "r²SCAN", "program": "dft", "energy_above_hull_meV_per_atom": 7, "magnetic_order": "none"}, "notes_on_the_results": {"notes": ["The holes are so heavy that they may hop rather than move in bands, which the calculation assumes.", "The bands have a gap of 6.49 eV, against a gap of 6.49 eV without spin–orbit coupling.", "Within 0.3 eV of their top, the valence bands have maxima at Γ (one valley, shared by 2 bands).", "The highest power factor is sought among the dopings of 10¹⁷ to 10²¹ per cm³ that give the coefficient the carriers' own sign, and leave the Fermi level within 0.5 eV of the gap. At 300, 600 and 900 K it is still rising at one of those limits.", "The remaining notes are on the crystal's structure and ground state.", "The crystal lies 7 meV per atom above another structure of this formula, a measured one (COD 9010367) in space group P3_121."]}, "run_times": {"this_property": ["r²SCAN+SOC single point with band energies, 2 runs (6 atoms, 5×5×5 k-mesh): 6 s (bands at 45 k-points) and 7 s (bands at 67 k-points) on 16 vCPUs (AMD EPYC).", "r²SCAN+SOC single point with band energies (6 atoms, 5×5×5 k-mesh, bands at 21 k-points): 9 s on 4 vCPUs (AMD EPYC).", "BoltzTraP2, band interpolation and Boltzmann transport (6 atoms, 8 bands, 109 irreducible k-points): 9 s on 4 vCPUs (AMD EPYC).", "BoltzTraP2, band interpolation and search for valleys (6 atoms, 8 bands, 109 irreducible k-points): 4 s on 4 vCPUs (AMD EPYC).", "Together these used 4.9 vCPU-minutes."]}}